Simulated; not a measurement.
{"formula": "NdGdZn2As2O2", "space_group": "P4mm", "property": "magnetic ground state among collinear orders", "method": {"name": "r²SCAN", "program": "our DFT code", "known_error": "On compounds whose moments are Gd's in our tests, it told rightly whether a magnet has a net moment or is an antiferromagnet in 74 of 88, and gave a net moment to 14 of the 68 antiferromagnets. Its competing phases and elements may have used any of our builds. Put on one zero, their energies agreed within 0.13 meV per atom in nine of ten, but about one magnetic run in fifty ended in another state."}, "notes": ["The moments are spins alone, and a site's is that within a sphere whose radius is about 0.4 of its atom's shortest bond.", "Nd is calculated as trivalent, with its 4f electrons held in the core, so their moment and levels are left out. Its PAW file is pslibrary's, regenerated with an added f projector that was set by agreement with VASP.", "The gap in r²SCAN is typically 20 to 30% too narrow, by our tests."], "caution": "Some of these results are doubtful; see the notes after them.", "values": {"magnetic_order_without_the_4f_moments_of_Nd": "antiferromagnetic", "kind_of_order_is_decided_in_this_method": true, "net_moment_without_the_4f_moments_of_Nd_μB_per_formula_unit": 0.0, "site_moments_without_the_4f_moments_of_Nd_μB": {"Gd": [6.85, -6.85]}, "list_of_orders": [{"order": "the ground state's order (spins opposed in all of the Gd–Gd pairs at 4.00 Å and none at 8.98 Å)", "energy_meV_per_magnetic_atom": -2.0}, {"order": "spins opposed in all of the Gd–Gd pairs at 4.00 Å and all at 8.98 Å", "energy_meV_per_magnetic_atom": -2.0}, {"order": "spins opposed in half of the Gd–Gd pairs at 4.00 Å and all at 8.98 Å", "energy_meV_per_magnetic_atom": -1.0}, {"order": "spins opposed in half of the Gd–Gd pairs at 4.00 Å and none at 8.98 Å", "energy_meV_per_magnetic_atom": -0.9}, {"order": "parallel spins", "energy_meV_per_magnetic_atom": 0}]}, "structure": {"cell": {"a": 4.003, "c": 8.984}, "sites": [["Nd", "1a", 0, 0, 0], ["Gd", "1b", 0.5, 0.5, 0.2568], ["Zn", "2c", 0.5, 0, 0.6297], ["As", "1a", 0, 0, 0.4555], ["As", "1b", 0.5, 0.5, 0.8061], ["O", "2c", 0.5, 0, 0.1355]], "relaxed_in": "r²SCAN", "starting_structure": "a calculated one from the Open Quantum Materials Database"}, "ground_state": {"method": "r²SCAN", "program": "our DFT code", "energy_above_hull_meV_per_atom": 1}, "notes_on_the_results": {"notes": ["By their coarse meshes of k-points, the list's energies can be several meV off.", "Spins are opposed in all of the Gd–Gd pairs at 4.00 Å and in none at 5.66 Å. The spins form alternating (110) layers, 2.8 Å apart.", "This is the lowest state found from six collinear starts. The list's distances and energies, per Gd, are from rougher runs with fewer k-points, on the structure relaxed from parallel spins. With the full k-points, and relaxed only where that promised a gain, this state lies 2.0 meV per Gd below parallel spins. Relaxing this order promised next to no gain, so its structure is the one to which the parallel start relaxed. The list leaves out further states, from 0.0 up."]}}